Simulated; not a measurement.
{"material": "amorphous Hf₀.₇Ca₀.₃O₁.₇ on 4H-SiC", "family": "amorphous insulators on GaN and silicon carbide", "design": {"channel": "4H-SiC", "host": "Hf", "guest": "Ca", "share": 0.3, "nitrogen": 0}, "what": "one periodic stack of partly crystallised Hf₀.₇Ca₀.₃O₁.₇ and 4H-SiC(0001), with two interfaces", "formula": "Ca11Hf25C120H24O73Si120", "method": "Quenched from the melt with the learned potential PET-MAD, and partly relaxed in r²SCAN with the channel's inner planes held. The barriers use this stack's line-up, HSE06 edges for the channel, and dielectric-dependent PBE0 edges for the vibrating glass. The channel is two mirrored halves, whose backs are capped with hydrogen and face each other across a gap.", "check_against_measurements": {"summary": "Barriers for holes were compared with 18 photoemission values from three groups, mostly of simple oxides on GaN. A change of insulator within one group's values was 0.63 eV off, against 1.03 eV for predicting no change, but among the metal oxides alone it was hardly better than predicting no change. Barriers for electrons failed the same check (1.6 eV off, no better than no change), and oxynitrides, the interface's own dipole and the other properties are unchecked.", "properties": {"barrier for holes": {"bar": "missed, with an error in a change of 0.63 eV, where 0.5 was allowed and predicting no change gives 1.03", "least_change_taken_as_resolved": "0.65 eV"}}, "failed": {"barrier for electrons": "an error in a change of 1.63 eV, against a bar of 0.50 and 1.60 for predicting no change"}}, "known_limit": "Against 12 measured cases on GaN and SiC, ten of this method's conduction edges were within about 0.8 eV, as often high as low. MgO's was about 3 eV too low, and that of an oxide of Al and Ti 1.5 eV too high. So a change in the barrier for electrons between insulators was no better than predicting none.", "caveats": ["By our own rule, a cell is partly crystallised if its cations' strongest Bragg peak is over half a perfect crystal's. Glassy ones have 0.15 to 0.4 of it, and some lie between.", "The hybrid's gaps of these glasses can miss those of real films by about 2 eV either way. Silica's is 9.9 eV against a measured 8.9 (Afanas'ev and Stesmans, 2000), and MgO's barriers on GaN are 2.3 eV for holes and 0.1 for electrons, against a measured 1.2 and 2.8 (Supardan and colleagues, 2019)."], "against_photoemission": "This very pair wasn't compared. In the check's HfO₂ on 4H-SiC, the insulator's conduction edge over the channel's valence edge is 0.23 eV above one group's measured value, and the barrier for holes is 0.57 eV above one group's measured value. This design may miss by another amount.", "quench_ps": 13.8, "partly_crystallised": true, "strongest_bragg_peak_of_the_cations": 0.626, "barriers_ev": {"electrons": 0.798, "holes": 2.379}, "r2scan_gap_at_one_k_point_ev": 2.902, "largest_force_left_ev_angstrom": 0.176, "structure_from_learned_potential": {"lattice_angstrom": [[9.228, 5.328, 0.0], [-9.228, 5.328, 0.0], [0.0, 0.0, 44.297]], "sites_fractional": [["Si", 0.0031, 0.5095, 0.6185], ["Si", 0.1661, 0.8353, 0.6186], ["Si", 0.0028, 0.0043, 0.6199], ["Si", 0.1647, 0.3362, 0.62], ["Si", 0.3342, 0.6687, 0.6179], ["Si", 0.3385, 0.1723, 0.6207], ["Si", 0.4999, 0.5048, 0.6198], ["Si", 0.6673, 0.8351, 0.6189], ["Si", 0.5062, 0.0051, 0.6198], ["Si", 0.6719, 0.338, 0.6173], ["Si", 0.8333, 0.67, 0.6183], ["Si", 0.8313, 0.1665, 0.6167], ["C", 0.1695, 0.6711, 0.6037], ["C", 0.3361, 0.0037, 0.6061], ["C", 0.1698, 0.1711, 0.606], ["C", 0.3326, 0.5003, 0.6049], ["C", 0.502, 0.8364, 0.6048], ["C", 0.5026, 0.3387, 0.6054], ["C", 0.6663, 0.6686, 0.605], ["C", 0.8347, 0.0001, 0.6044], ["C", 0.6669, 0.1694, 0.6033], ["C", 0.8359, 0.5057, 0.6039], ["C", 1.0, 0.8365, 0.6049], ["C", 1.0, 0.3377, 0.6052], ["Si", 0.1671, 0.6674, 0.5616], ["Si", 0.334, 0.0008, 0.5626], ["Si", 0.1674, 0.1675, 0.5626], ["Si", 0.3331, 0.4995, 0.5621], ["Si", 0.5004, 0.8341, 0.562], ["Si", 0.4999, 0.3342, 0.5622], ["Si", 0.6664, 0.6668, 0.562], ["Si", 0.8336, 0.9994, 0.5618], ["Si", 0.6661, 0.1667, 0.5613], ["Si", 0.8339, 0.5011, 0.5615], ["Si", 0.9998, 0.834, 0.562], ["Si", 0.0003, 0.3344, 0.5621], ["C", 0.1667, 0.5, 0.5477], ["C", 0.3333, 0.8333, 0.5477], ["C", 0.1667, 1.0, 0.5477], ["C", 0.3333, 0.3333, 0.5477], ["C", 0.5, 0.6667, 0.5477], ["C", 0.5, 0.1667, 0.5477], ["C", 0.6667, 0.5, 0.5477], ["C", 0.8333, 0.8333, 0.5477], ["C", 0.6667, 1.0, 0.5477], ["C", 0.8333, 0.3333, 0.5477], ["C", 0.0, 0.6667, 0.5477], ["C", 0.0, 0.1667, 0.5477], ["Si", 0.1667, 0.5, 0.505], ["Si", 0.3333, 0.8333, 0.505], ["Si", 0.1667, 1.0, 0.505], ["Si", 0.3333, 0.3333, 0.505], ["Si", 0.5, 0.6667, 0.505], ["Si", 0.5, 0.1667, 0.505], ["Si", 0.6667, 0.5, 0.505], ["Si", 0.8333, 0.8333, 0.505], ["Si", 0.6667, 1.0, 0.505], ["Si", 0.8333, 0.3333, 0.505], ["Si", 0.0, 0.6667, 0.505], ["Si", 0.0, 0.1667, 0.505], ["C", 0.1667, 0.6667, 0.4907], ["C", 0.3333, 0.0, 0.4907], ["C", 0.1667, 0.1667, 0.4907], ["C", 0.3333, 0.5, 0.4907], ["C", 0.5, 0.8333, 0.4907], ["C", 0.5, 0.3333, 0.4907], ["C", 0.6667, 0.6667, 0.4907], ["C", 0.8333, 0.0, 0.4907], ["C", 0.6667, 0.1667, 0.4907], ["C", 0.8333, 0.5, 0.4907], ["C", 0.0, 0.8333, 0.4907], ["C", 0.0, 0.3333, 0.4907], ["Si", 0.1667, 0.6667, 0.4481], ["Si", 0.3333, 0.0, 0.4481], ["Si", 0.1667, 0.1667, 0.4481], ["Si", 0.3333, 0.5, 0.4481], ["Si", 0.5, 0.8333, 0.4481], ["Si", 0.5, 0.3333, 0.4481], ["Si", 0.6667, 0.6667, 0.4481], ["Si", 0.8333, 0.0, 0.4481], ["Si", 0.6667, 0.1667, 0.4481], ["Si", 0.8333, 0.5, 0.4481], ["Si", 0.0, 0.8333, 0.4481], ["Si", 0.0, 0.3333, 0.4481], ["C", 1.0, 0.5, 0.434], ["C", 0.1667, 0.8333, 0.434], ["C", 0.0, 0.0, 0.434], ["C", 0.1667, 0.3333, 0.434], ["C", 0.3333, 0.6667, 0.434], ["C", 0.3333, 0.1667, 0.434], ["C", 0.5, 0.5, 0.434], ["C", 0.6667, 0.8333, 0.434], ["C", 0.5, 1.0, 0.434], ["C", 0.6667, 0.3333, 0.434], ["C", 0.8333, 0.6667, 0.434], ["C", 0.8333, 0.1667, 0.434], ["Si", 1.0, 0.5, 0.3913], ["Si", 0.1667, 0.8333, 0.3913], ["Si", 0.0, 0.0, 0.3913], ["Si", 0.1667, 0.3333, 0.3913], ["Si", 0.3333, 0.6667, 0.3913], ["Si", 0.3333, 0.1667, 0.3913], ["Si", 0.5, 0.5, 0.3913], ["Si", 0.6667, 0.8333, 0.3913], ["Si", 0.5, 1.0, 0.3913], ["Si", 0.6667, 0.3333, 0.3913], ["Si", 0.8333, 0.6667, 0.3913], ["Si", 0.8333, 0.1667, 0.3913], ["C", 0.1667, 0.6667, 0.377], ["C", 0.3333, 0.0, 0.377], ["C", 0.1667, 0.1667, 0.377], ["C", 0.3333, 0.5, 0.377], ["C", 0.5, 0.8333, 0.377], ["C", 0.5, 0.3333, 0.377], ["C", 0.6667, 0.6667, 0.377], ["C", 0.8333, 0.0, 0.377], ["C", 0.6667, 0.1667, 0.377], ["C", 0.8333, 0.5, 0.377], ["C", 0.0, 0.8333, 0.377], ["C", 0.0, 0.3333, 0.377], ["H", 0.1667, 0.6667, 0.3529], ["H", 0.3333, 0.0, 0.3529], ["H", 0.1667, 0.1667, 0.3529], ["H", 0.3333, 0.5, 0.3529], ["H", 0.5, 0.8333, 0.3529], ["H", 0.5, 0.3333, 0.3529], ["H", 0.6667, 0.6667, 0.3529], ["H", 0.8333, 0.0, 0.3529], ["H", 0.6667, 0.1667, 0.3529], ["H", 0.8333, 0.5, 0.3529], ["H", 0.0, 0.8333, 0.3529], ["H", 0.0, 0.3333, 0.3529], ["Si", 0.9966, 0.5002, 0.0016], ["Si", 0.1646, 0.8307, 0.0004], ["Si", 0.0063, 0.0008, 0.9983], ["Si", 0.1666, 0.3371, 0.9991], ["Si", 0.3333, 0.6668, 0.9999], ["Si", 0.3377, 0.1695, 0.9988], ["Si", 0.4987, 0.4972, 0.9994], ["Si", 0.6578, 0.83, 0.9973], ["Si", 0.4995, 0.0008, 0.0007], ["Si", 0.6685, 0.3321, 0.0016], ["Si", 0.8315, 0.6698, 0.0015], ["Si", 0.8335, 0.1629, 0.9976], ["C", 0.167, 0.6663, 0.0142], ["C", 0.3313, 0.0004, 0.0137], ["C", 0.1695, 0.1701, 0.0125], ["C", 0.3337, 0.5006, 0.0138], ["C", 0.4976, 0.8329, 0.0143], ["C", 0.5004, 0.3329, 0.0142], ["C", 0.6619, 0.6664, 0.0133], ["C", 0.8332, 0.9954, 0.0116], ["C", 0.6688, 0.1649, 0.0141], ["C", 0.8319, 0.5017, 0.0153], ["C", 0.0017, 0.8353, 0.0147], ["C", 0.9982, 0.332, 0.0134], ["Si", 0.1671, 0.6669, 0.057], ["Si", 0.3327, 0.0003, 0.0567], ["Si", 0.1671, 0.1673, 0.0561], ["Si", 0.3335, 0.5002, 0.0566], ["Si", 0.4999, 0.8331, 0.0568], ["Si", 0.4996, 0.3331, 0.0569], ["Si", 0.6654, 0.6669, 0.0564], ["Si", 0.8331, 0.9988, 0.0556], ["Si", 0.6675, 0.1661, 0.0567], ["Si", 0.8331, 0.5003, 0.0574], ["Si", 0.0005, 0.8342, 0.057], ["Si", 0.9994, 0.3326, 0.0564], ["C", 0.1667, 0.5, 0.0709], ["C", 0.3333, 0.8333, 0.0709], ["C", 0.1667, 1.0, 0.0709], ["C", 0.3333, 0.3333, 0.0709], ["C", 0.5, 0.6667, 0.0709], ["C", 0.5, 0.1667, 0.0709], ["C", 0.6667, 0.5, 0.0709], ["C", 0.8333, 0.8333, 0.0709], ["C", 0.6667, 1.0, 0.0709], ["C", 0.8333, 0.3333, 0.0709], ["C", 0.0, 0.6667, 0.0709], ["C", 0.0, 0.1667, 0.0709], ["Si", 0.1667, 0.5, 0.1137], ["Si", 0.3333, 0.8333, 0.1137], ["Si", 0.1667, 1.0, 0.1137], ["Si", 0.3333, 0.3333, 0.1137], ["Si", 0.5, 0.6667, 0.1137], ["Si", 0.5, 0.1667, 0.1137], ["Si", 0.6667, 0.5, 0.1137], ["Si", 0.8333, 0.8333, 0.1137], ["Si", 0.6667, 1.0, 0.1137], ["Si", 0.8333, 0.3333, 0.1137], ["Si", 0.0, 0.6667, 0.1137], ["Si", 0.0, 0.1667, 0.1137], ["C", 0.1667, 0.6667, 0.1279], ["C", 0.3333, 0.0, 0.1279], ["C", 0.1667, 0.1667, 0.1279], ["C", 0.3333, 0.5, 0.1279], ["C", 0.5, 0.8333, 0.1279], ["C", 0.5, 0.3333, 0.1279], ["C", 0.6667, 0.6667, 0.1279], ["C", 0.8333, 0.0, 0.1279], ["C", 0.6667, 0.1667, 0.1279], ["C", 0.8333, 0.5, 0.1279], ["C", 0.0, 0.8333, 0.1279], ["C", 0.0, 0.3333, 0.1279], ["Si", 0.1667, 0.6667, 0.1705], ["Si", 0.3333, 0.0, 0.1705], ["Si", 0.1667, 0.1667, 0.1705], ["Si", 0.3333, 0.5, 0.1705], ["Si", 0.5, 0.8333, 0.1705], ["Si", 0.5, 0.3333, 0.1705], ["Si", 0.6667, 0.6667, 0.1705], ["Si", 0.8333, 0.0, 0.1705], ["Si", 0.6667, 0.1667, 0.1705], ["Si", 0.8333, 0.5, 0.1705], ["Si", 0.0, 0.8333, 0.1705], ["Si", 0.0, 0.3333, 0.1705], ["C", 1.0, 0.5, 0.1846], ["C", 0.1667, 0.8333, 0.1846], ["C", 0.0, 0.0, 0.1846], ["C", 0.1667, 0.3333, 0.1846], ["C", 0.3333, 0.6667, 0.1846], ["C", 0.3333, 0.1667, 0.1846], ["C", 0.5, 0.5, 0.1846], ["C", 0.6667, 0.8333, 0.1846], ["C", 0.5, 1.0, 0.1846], ["C", 0.6667, 0.3333, 0.1846], ["C", 0.8333, 0.6667, 0.1846], ["C", 0.8333, 0.1667, 0.1846], ["Si", 1.0, 0.5, 0.2274], ["Si", 0.1667, 0.8333, 0.2274], ["Si", 0.0, 0.0, 0.2274], ["Si", 0.1667, 0.3333, 0.2274], ["Si", 0.3333, 0.6667, 0.2274], ["Si", 0.3333, 0.1667, 0.2274], ["Si", 0.5, 0.5, 0.2274], ["Si", 0.6667, 0.8333, 0.2274], ["Si", 0.5, 1.0, 0.2274], ["Si", 0.6667, 0.3333, 0.2274], ["Si", 0.8333, 0.6667, 0.2274], ["Si", 0.8333, 0.1667, 0.2274], ["C", 0.1667, 0.6667, 0.2416], ["C", 0.3333, 0.0, 0.2416], ["C", 0.1667, 0.1667, 0.2416], ["C", 0.3333, 0.5, 0.2416], ["C", 0.5, 0.8333, 0.2416], ["C", 0.5, 0.3333, 0.2416], ["C", 0.6667, 0.6667, 0.2416], ["C", 0.8333, 0.0, 0.2416], ["C", 0.6667, 0.1667, 0.2416], ["C", 0.8333, 0.5, 0.2416], ["C", 0.0, 0.8333, 0.2416], ["C", 0.0, 0.3333, 0.2416], ["H", 0.1667, 0.6667, 0.2658], ["H", 0.3333, 0.0, 0.2658], ["H", 0.1667, 0.1667, 0.2658], ["H", 0.3333, 0.5, 0.2658], ["H", 0.5, 0.8333, 0.2658], ["H", 0.5, 0.3333, 0.2658], ["H", 0.6667, 0.6667, 0.2658], ["H", 0.8333, 0.0, 0.2658], ["H", 0.6667, 0.1667, 0.2658], ["H", 0.8333, 0.5, 0.2658], ["H", 0.0, 0.8333, 0.2658], ["H", 0.0, 0.3333, 0.2658], ["Ca", 0.8753, 0.3413, 0.8053], ["O", 0.0115, 0.0153, 0.6567], ["O", 0.8452, 0.2794, 0.8883], ["Hf", 0.3257, 0.0159, 0.8655], ["O", 0.3681, 0.6648, 0.9041], ["Ca", 0.9, 0.3386, 0.6848], ["O", 0.2386, 0.1165, 0.8959], ["O", 0.154, 0.822, 0.9626], ["O", 0.7604, 0.6721, 0.8602], ["Hf", 0.5349, 0.2597, 0.6861], ["O", 0.6657, 0.3276, 0.9651], ["O", 0.176, 0.2758, 0.7803], ["O", 0.6098, 0.4465, 0.7075], ["O", 0.6607, 0.1183, 0.7838], ["O", 0.6537, 0.8515, 0.7642], ["O", 0.0539, 0.5686, 0.9064], ["O", 0.0582, 0.8795, 0.777], ["O", 0.7914, 0.1293, 0.8377], ["O", 0.0673, 0.0173, 0.7279], ["O", 0.3961, 0.1219, 0.7216], ["O", 0.9176, 0.5074, 0.7136], ["Hf", 0.6777, 0.6683, 0.689], ["O", 0.6843, 0.3399, 0.654], ["O", 0.1733, 0.3571, 0.9617], ["Hf", 0.5552, 0.0955, 0.7449], ["O", 0.8416, 0.1575, 0.961], ["O", 0.4588, 0.4412, 0.9062], ["O", 0.004, 0.5309, 0.6552], ["O", 0.7612, 0.5108, 0.9174], ["O", 0.1491, 0.8078, 0.7138], ["Ca", 0.3979, 0.3409, 0.7493], ["Hf", 0.317, 0.3231, 0.8725], ["Hf", 0.1743, 0.6228, 0.8691], ["O", 0.127, 0.4926, 0.8313], ["Hf", 0.6592, 0.1201, 0.875], ["O", 0.3476, 0.1696, 0.9605], ["Hf", 0.9911, 0.6775, 0.686], ["O", 0.1602, 0.3416, 0.6577], ["O", 0.1294, 0.9583, 0.8402], ["Ca", 0.8284, 0.9674, 0.9339], ["O", 0.2577, 0.3261, 0.7094], ["Ca", 0.6459, 0.6123, 0.8146], ["O", 0.4, 0.5102, 0.8487], ["Ca", 0.978, 0.347, 0.9316], ["O", 0.3323, 0.6613, 0.6547], ["O", 0.8519, 0.7028, 0.7165], ["Ca", 0.5785, 0.7248, 0.8746], ["O", 0.6709, 0.1933, 0.7065], ["Ca", 0.337, 0.8405, 0.6843], ["O", 0.0124, 0.6611, 0.8536], ["Hf", 0.1984, 0.0008, 0.9346], ["O", 0.4897, 0.9941, 0.9642], ["Hf", 0.8519, 0.8593, 0.7508], ["O", 0.9091, 0.0014, 0.7909], ["O", 0.8188, 0.151, 0.6529], ["O", 0.7073, 0.3889, 0.8251], ["O", 0.7577, 0.6619, 0.7695], ["Ca", 0.104, 0.7196, 0.8055], ["Hf", 0.2133, 0.9566, 0.7449], ["Hf", 0.4371, 0.7379, 0.7455], ["Hf", 0.5191, 0.2505, 0.809], ["O", 0.1596, 0.2396, 0.8373], ["O", 0.8385, 0.6828, 0.9652], ["Ca", 0.8032, 0.4755, 0.8703], ["Hf", 0.2766, 0.4428, 0.8096], ["O", 0.5007, 0.5227, 0.6576], ["O", 0.8886, 0.964, 0.8833], ["O", 0.9111, 0.1508, 0.7057], ["O", 0.0241, 0.8252, 0.9106], ["O", 0.3591, 0.1864, 0.6578], ["Hf", 0.7081, 0.0056, 0.6868], ["O", 0.3163, 0.1151, 0.782], ["O", 0.6125, 0.3129, 0.7616], ["O", 0.6164, 0.8069, 0.8287], ["O", 0.3377, 0.6657, 0.9618], ["O", 0.6145, 0.9487, 0.9017], ["O", 0.0334, 0.0062, 0.9607], ["O", 0.3681, 0.8941, 0.7586], ["Hf", 0.1286, 0.0904, 0.8021], ["O", 0.3297, 0.9323, 0.9102], ["Hf", 0.9582, 0.6422, 0.9366], ["O", 0.5039, 0.6216, 0.7157], ["Hf", 0.955, 0.8318, 0.8688], ["O", 0.8288, 0.6708, 0.6563], ["O", 0.9355, 0.5315, 0.777], ["Hf", 0.3322, 0.4958, 0.9333], ["O", 0.5128, 0.0815, 0.8412], ["O", 0.762, 0.8692, 0.7094], ["O", 0.1786, 0.3641, 0.8998], ["O", 0.3526, 0.6037, 0.7799], ["Ca", 0.9813, 0.1933, 0.8679], ["Hf", 0.5692, 0.3549, 0.9306], ["O", 0.9902, 0.51, 0.9649], ["Hf", 0.7129, 0.9749, 0.8041], ["O", 0.3902, 0.2203, 0.8458], ["Hf", 0.3246, 0.5136, 0.6867], ["O", 0.6674, 0.8309, 0.6568], ["O", 0.4578, 0.4033, 0.7989], ["O", 0.4866, 0.4811, 0.9618], ["O", 0.2755, 0.6306, 0.714], ["O", 0.2932, 0.8175, 0.8527], ["O", 0.5587, 0.2186, 0.8973], ["Hf", 0.4487, 0.8535, 0.932], ["O", 0.5382, 0.9252, 0.7163], ["Hf", 0.7917, 0.5122, 0.7473], ["Hf", 0.0831, 0.1461, 0.693], ["O", 0.5239, 0.0089, 0.6568], ["O", 0.6321, 0.8267, 0.9603], ["O", 0.1528, 0.8222, 0.6551]]}, "structure_after_r2scan": {"lattice_angstrom": [[9.228, 5.328, 0.0], [-9.228, 5.328, 0.0], [0.0, 0.0, 44.297]], "sites_fractional": [["Si", 0.0014, 0.5046, 0.6183], ["Si", 0.1642, 0.8312, 0.6191], ["Si", 0.0017, 0.001, 0.6195], ["Si", 0.1633, 0.3322, 0.6198], ["Si", 0.3328, 0.6647, 0.6182], ["Si", 0.3366, 0.1687, 0.6205], ["Si", 0.4994, 0.5015, 0.6193], ["Si", 0.6663, 0.8322, 0.6189], ["Si", 0.503, 0.0029, 0.62], ["Si", 0.6711, 0.3347, 0.6172], ["Si", 0.8325, 0.6666, 0.6179], ["Si", 0.8292, 0.1624, 0.617], ["C", 0.1684, 0.6677, 0.604], ["C", 0.3334, 0.0002, 0.6061], ["C", 0.1688, 0.1681, 0.6058], ["C", 0.3317, 0.4974, 0.6048], ["C", 0.5005, 0.8342, 0.6054], ["C", 0.5017, 0.3354, 0.6053], ["C", 0.6658, 0.6663, 0.6048], ["C", 0.8337, 0.9975, 0.6044], ["C", 0.6657, 0.1663, 0.6034], ["C", 0.835, 0.5025, 0.6038], ["C", 0.9992, 0.8337, 0.6049], ["C", 0.9983, 0.3336, 0.6053], ["Si", 0.167, 0.6669, 0.5617], ["Si", 0.3334, 0.0, 0.5626], ["Si", 0.1674, 0.167, 0.5625], ["Si", 0.3328, 0.4989, 0.562], ["Si", 0.5001, 0.8338, 0.5623], ["Si", 0.4998, 0.3336, 0.5622], ["Si", 0.6664, 0.6665, 0.5619], ["Si", 0.8333, 0.9989, 0.5619], ["Si", 0.6659, 0.1661, 0.5615], ["Si", 0.8337, 0.5005, 0.5615], ["Si", 0.9998, 0.8335, 0.5621], ["Si", 0.9999, 0.3336, 0.5621], ["C", 0.1667, 0.5, 0.5477], ["C", 0.3333, 0.8333, 0.5477], ["C", 0.1667, 1.0, 0.5477], ["C", 0.3333, 0.3333, 0.5477], ["C", 0.5, 0.6667, 0.5477], ["C", 0.5, 0.1667, 0.5477], ["C", 0.6667, 0.5, 0.5477], ["C", 0.8333, 0.8333, 0.5477], ["C", 0.6667, 1.0, 0.5477], ["C", 0.8333, 0.3333, 0.5477], ["C", 0.0, 0.6667, 0.5477], ["C", 0.0, 0.1667, 0.5477], ["Si", 0.1667, 0.5, 0.505], ["Si", 0.3333, 0.8333, 0.505], ["Si", 0.1667, 1.0, 0.505], ["Si", 0.3333, 0.3333, 0.505], ["Si", 0.5, 0.6667, 0.505], ["Si", 0.5, 0.1667, 0.505], ["Si", 0.6667, 0.5, 0.505], ["Si", 0.8333, 0.8333, 0.505], ["Si", 0.6667, 1.0, 0.505], ["Si", 0.8333, 0.3333, 0.505], ["Si", 0.0, 0.6667, 0.505], ["Si", 0.0, 0.1667, 0.505], ["C", 0.1667, 0.6667, 0.4907], ["C", 0.3333, 0.0, 0.4907], ["C", 0.1667, 0.1667, 0.4907], ["C", 0.3333, 0.5, 0.4907], ["C", 0.5, 0.8333, 0.4907], ["C", 0.5, 0.3333, 0.4907], ["C", 0.6667, 0.6667, 0.4907], ["C", 0.8333, 0.0, 0.4907], ["C", 0.6667, 0.1667, 0.4907], ["C", 0.8333, 0.5, 0.4907], ["C", 0.0, 0.8333, 0.4907], ["C", 0.0, 0.3333, 0.4907], ["Si", 0.1667, 0.6667, 0.4481], ["Si", 0.3333, 0.0, 0.4481], ["Si", 0.1667, 0.1667, 0.4481], ["Si", 0.3333, 0.5, 0.4481], ["Si", 0.5, 0.8333, 0.4481], ["Si", 0.5, 0.3333, 0.4481], ["Si", 0.6667, 0.6667, 0.4481], ["Si", 0.8333, 0.0, 0.4481], ["Si", 0.6667, 0.1667, 0.4481], ["Si", 0.8333, 0.5, 0.4481], ["Si", 0.0, 0.8333, 0.4481], ["Si", 0.0, 0.3333, 0.4481], ["C", 1.0, 0.5, 0.434], ["C", 0.1667, 0.8333, 0.434], ["C", 0.0, 0.0, 0.434], ["C", 0.1667, 0.3333, 0.434], ["C", 0.3333, 0.6667, 0.434], ["C", 0.3333, 0.1667, 0.434], ["C", 0.5, 0.5, 0.434], ["C", 0.6667, 0.8333, 0.434], ["C", 0.5, 1.0, 0.434], ["C", 0.6667, 0.3333, 0.434], ["C", 0.8333, 0.6667, 0.434], ["C", 0.8333, 0.1667, 0.434], ["Si", 1.0, 0.5, 0.3913], ["Si", 0.1667, 0.8333, 0.3913], ["Si", 0.0, 0.0, 0.3913], ["Si", 0.1667, 0.3333, 0.3913], ["Si", 0.3333, 0.6667, 0.3913], ["Si", 0.3333, 0.1667, 0.3913], ["Si", 0.5, 0.5, 0.3913], ["Si", 0.6667, 0.8333, 0.3913], ["Si", 0.5, 1.0, 0.3913], ["Si", 0.6667, 0.3333, 0.3913], ["Si", 0.8333, 0.6667, 0.3913], ["Si", 0.8333, 0.1667, 0.3913], ["C", 0.1667, 0.6667, 0.377], ["C", 0.3333, 0.0, 0.377], ["C", 0.1667, 0.1667, 0.377], ["C", 0.3333, 0.5, 0.377], ["C", 0.5, 0.8333, 0.377], ["C", 0.5, 0.3333, 0.377], ["C", 0.6667, 0.6667, 0.377], ["C", 0.8333, 0.0, 0.377], ["C", 0.6667, 0.1667, 0.377], ["C", 0.8333, 0.5, 0.377], ["C", 0.0, 0.8333, 0.377], ["C", 0.0, 0.3333, 0.377], ["H", 0.1667, 0.6667, 0.3529], ["H", 0.3333, 0.0, 0.3529], ["H", 0.1667, 0.1667, 0.3529], ["H", 0.3333, 0.5, 0.3529], ["H", 0.5, 0.8333, 0.3529], ["H", 0.5, 0.3333, 0.3529], ["H", 0.6667, 0.6667, 0.3529], ["H", 0.8333, 0.0, 0.3529], ["H", 0.6667, 0.1667, 0.3529], ["H", 0.8333, 0.5, 0.3529], ["H", 0.0, 0.8333, 0.3529], ["H", 0.0, 0.3333, 0.3529], ["Si", 0.9961, 0.499, 0.0017], ["Si", 0.1644, 0.8297, 0.0007], ["Si", 0.0069, 0.0002, 0.9984], ["Si", 0.1675, 0.3376, 0.9987], ["Si", 0.3336, 0.6663, 0.9995], ["Si", 0.3371, 0.1683, 0.999], ["Si", 0.4999, 0.4977, 0.9994], ["Si", 0.6586, 0.831, 0.9981], ["Si", 0.4991, 0.9998, 0.0009], ["Si", 0.6693, 0.3319, 0.0018], ["Si", 0.8325, 0.6687, 0.0014], ["Si", 0.8345, 0.1634, 0.9978], ["C", 0.1669, 0.6652, 0.0141], ["C", 0.3311, 0.9996, 0.0138], ["C", 0.1695, 0.1701, 0.0124], ["C", 0.3346, 0.5003, 0.0136], ["C", 0.4974, 0.8326, 0.0146], ["C", 0.5008, 0.3327, 0.014], ["C", 0.6633, 0.6665, 0.0133], ["C", 0.8343, 0.9959, 0.0118], ["C", 0.6688, 0.1645, 0.0141], ["C", 0.832, 0.5011, 0.0156], ["C", 0.0016, 0.8345, 0.0147], ["C", 0.9992, 0.332, 0.0135], ["Si", 0.1671, 0.6667, 0.0568], ["Si", 0.3326, 1.0, 0.0567], ["Si", 0.1671, 0.1674, 0.056], ["Si", 0.3336, 0.5001, 0.0565], ["Si", 0.4996, 0.8329, 0.0568], ["Si", 0.4996, 0.3331, 0.0568], ["Si", 0.6655, 0.6667, 0.0564], ["Si", 0.8334, 0.9988, 0.0557], ["Si", 0.6676, 0.166, 0.0567], ["Si", 0.8329, 0.5001, 0.0574], ["Si", 0.0004, 0.834, 0.057], ["Si", 0.9996, 0.3325, 0.0564], ["C", 0.1667, 0.5, 0.0709], ["C", 0.3333, 0.8333, 0.0709], ["C", 0.1667, 1.0, 0.0709], ["C", 0.3333, 0.3333, 0.0709], ["C", 0.5, 0.6667, 0.0709], ["C", 0.5, 0.1667, 0.0709], ["C", 0.6667, 0.5, 0.0709], ["C", 0.8333, 0.8333, 0.0709], ["C", 0.6667, 1.0, 0.0709], ["C", 0.8333, 0.3333, 0.0709], ["C", 0.0, 0.6667, 0.0709], ["C", 0.0, 0.1667, 0.0709], ["Si", 0.1667, 0.5, 0.1137], ["Si", 0.3333, 0.8333, 0.1137], ["Si", 0.1667, 1.0, 0.1137], ["Si", 0.3333, 0.3333, 0.1137], ["Si", 0.5, 0.6667, 0.1137], ["Si", 0.5, 0.1667, 0.1137], ["Si", 0.6667, 0.5, 0.1137], ["Si", 0.8333, 0.8333, 0.1137], ["Si", 0.6667, 1.0, 0.1137], ["Si", 0.8333, 0.3333, 0.1137], ["Si", 0.0, 0.6667, 0.1137], ["Si", 0.0, 0.1667, 0.1137], ["C", 0.1667, 0.6667, 0.1279], ["C", 0.3333, 0.0, 0.1279], ["C", 0.1667, 0.1667, 0.1279], ["C", 0.3333, 0.5, 0.1279], ["C", 0.5, 0.8333, 0.1279], ["C", 0.5, 0.3333, 0.1279], ["C", 0.6667, 0.6667, 0.1279], ["C", 0.8333, 0.0, 0.1279], ["C", 0.6667, 0.1667, 0.1279], ["C", 0.8333, 0.5, 0.1279], ["C", 0.0, 0.8333, 0.1279], ["C", 0.0, 0.3333, 0.1279], ["Si", 0.1667, 0.6667, 0.1705], ["Si", 0.3333, 0.0, 0.1705], ["Si", 0.1667, 0.1667, 0.1705], ["Si", 0.3333, 0.5, 0.1705], ["Si", 0.5, 0.8333, 0.1705], ["Si", 0.5, 0.3333, 0.1705], ["Si", 0.6667, 0.6667, 0.1705], ["Si", 0.8333, 0.0, 0.1705], ["Si", 0.6667, 0.1667, 0.1705], ["Si", 0.8333, 0.5, 0.1705], ["Si", 0.0, 0.8333, 0.1705], ["Si", 0.0, 0.3333, 0.1705], ["C", 1.0, 0.5, 0.1846], ["C", 0.1667, 0.8333, 0.1846], ["C", 0.0, 0.0, 0.1846], ["C", 0.1667, 0.3333, 0.1846], ["C", 0.3333, 0.6667, 0.1846], ["C", 0.3333, 0.1667, 0.1846], ["C", 0.5, 0.5, 0.1846], ["C", 0.6667, 0.8333, 0.1846], ["C", 0.5, 1.0, 0.1846], ["C", 0.6667, 0.3333, 0.1846], ["C", 0.8333, 0.6667, 0.1846], ["C", 0.8333, 0.1667, 0.1846], ["Si", 1.0, 0.5, 0.2274], ["Si", 0.1667, 0.8333, 0.2274], ["Si", 0.0, 0.0, 0.2274], ["Si", 0.1667, 0.3333, 0.2274], ["Si", 0.3333, 0.6667, 0.2274], ["Si", 0.3333, 0.1667, 0.2274], ["Si", 0.5, 0.5, 0.2274], ["Si", 0.6667, 0.8333, 0.2274], ["Si", 0.5, 1.0, 0.2274], ["Si", 0.6667, 0.3333, 0.2274], ["Si", 0.8333, 0.6667, 0.2274], ["Si", 0.8333, 0.1667, 0.2274], ["C", 0.1667, 0.6667, 0.2416], ["C", 0.3333, 0.0, 0.2416], ["C", 0.1667, 0.1667, 0.2416], ["C", 0.3333, 0.5, 0.2416], ["C", 0.5, 0.8333, 0.2416], ["C", 0.5, 0.3333, 0.2416], ["C", 0.6667, 0.6667, 0.2416], ["C", 0.8333, 0.0, 0.2416], ["C", 0.6667, 0.1667, 0.2416], ["C", 0.8333, 0.5, 0.2416], ["C", 0.0, 0.8333, 0.2416], ["C", 0.0, 0.3333, 0.2416], ["H", 0.1667, 0.6667, 0.2658], ["H", 0.3333, 0.0, 0.2658], ["H", 0.1667, 0.1667, 0.2658], ["H", 0.3333, 0.5, 0.2658], ["H", 0.5, 0.8333, 0.2658], ["H", 0.5, 0.3333, 0.2658], ["H", 0.6667, 0.6667, 0.2658], ["H", 0.8333, 0.0, 0.2658], ["H", 0.6667, 0.1667, 0.2658], ["H", 0.8333, 0.5, 0.2658], ["H", 0.0, 0.8333, 0.2658], ["H", 0.0, 0.3333, 0.2658], ["Ca", 0.8646, 0.316, 0.8069], ["O", 0.0085, 0.0084, 0.6564], ["O", 0.8764, 0.3036, 0.8829], ["Hf", 0.2997, 0.9702, 0.8665], ["O", 0.4235, 0.6765, 0.9076], ["Ca", 0.9128, 0.3295, 0.6855], ["O", 0.2217, 0.0986, 0.895], ["O", 0.1525, 0.8205, 0.9627], ["O", 0.7361, 0.6704, 0.8524], ["Hf", 0.5322, 0.2368, 0.6849], ["O", 0.6717, 0.3304, 0.9653], ["O", 0.1774, 0.248, 0.7795], ["O", 0.6001, 0.421, 0.7076], ["O", 0.6364, 0.0911, 0.7852], ["O", 0.6494, 0.8289, 0.7645], ["O", 0.0858, 0.5768, 0.9112], ["O", 0.043, 0.8528, 0.7755], ["O", 0.7888, 0.1036, 0.8381], ["O", 0.0689, 0.9987, 0.7269], ["O", 0.3899, 0.094, 0.7207], ["O", 0.9106, 0.4903, 0.7136], ["Hf", 0.6767, 0.6602, 0.688], ["O", 0.682, 0.3347, 0.654], ["O", 0.1756, 0.3584, 0.9614], ["Hf", 0.5472, 0.0721, 0.7438], ["O", 0.8447, 0.1579, 0.9612], ["O", 0.4514, 0.4197, 0.9052], ["O", 0.0011, 0.5199, 0.6552], ["O", 0.7713, 0.5257, 0.9152], ["O", 0.1433, 0.7818, 0.7141], ["Ca", 0.3996, 0.332, 0.7491], ["Hf", 0.31, 0.3007, 0.8719], ["Hf", 0.1025, 0.5617, 0.8678], ["O", 0.1027, 0.4612, 0.8261], ["Hf", 0.6677, 0.1442, 0.8726], ["O", 0.3452, 0.1663, 0.9608], ["Hf", 0.9853, 0.6618, 0.6856], ["O", 0.1579, 0.3339, 0.6576], ["O", 0.0963, 0.9181, 0.8394], ["Ca", 0.828, 0.9644, 0.9356], ["O", 0.2574, 0.3146, 0.7094], ["Ca", 0.5947, 0.6125, 0.8074], ["O", 0.3867, 0.4777, 0.845], ["Ca", 0.9812, 0.3453, 0.9316], ["O", 0.3306, 0.6534, 0.6551], ["O", 0.8443, 0.684, 0.7158], ["Ca", 0.6019, 0.7682, 0.873], ["O", 0.6735, 0.1747, 0.7068], ["Ca", 0.3346, 0.8286, 0.6844], ["O", 0.9525, 0.6063, 0.8544], ["Hf", 0.2003, 0.9992, 0.935], ["O", 0.4895, 0.993, 0.9644], ["Hf", 0.8463, 0.8373, 0.7509], ["O", 0.902, 0.981, 0.7907], ["O", 0.8151, 0.144, 0.6533], ["O", 0.6803, 0.2956, 0.8337], ["O", 0.7423, 0.6368, 0.768], ["Ca", 0.065, 0.6918, 0.8067], ["Hf", 0.2063, 0.9314, 0.7447], ["Hf", 0.4314, 0.7152, 0.7452], ["Hf", 0.5012, 0.2118, 0.8082], ["O", 0.1435, 0.2118, 0.8369], ["O", 0.84, 0.6782, 0.965], ["Ca", 0.7209, 0.4611, 0.8668], ["Hf", 0.2522, 0.4127, 0.8094], ["O", 0.5005, 0.5172, 0.6571], ["O", 0.8633, 0.929, 0.8847], ["O", 0.9175, 0.1395, 0.7062], ["O", 0.032, 0.8179, 0.9084], ["O", 0.3548, 0.1804, 0.6578], ["Hf", 0.7136, 0.9978, 0.6874], ["O", 0.306, 0.0756, 0.7833], ["O", 0.6042, 0.286, 0.7607], ["O", 0.5742, 0.7978, 0.8258], ["O", 0.34, 0.6653, 0.9619], ["O", 0.6313, 0.9783, 0.9024], ["O", 0.033, 0.0019, 0.9608], ["O", 0.363, 0.8669, 0.7575], ["Hf", 0.1184, 0.0639, 0.8022], ["O", 0.3339, 0.9304, 0.9106], ["Hf", 0.9664, 0.6439, 0.9369], ["O", 0.5041, 0.6093, 0.7147], ["Hf", 0.9322, 0.8023, 0.8685], ["O", 0.8273, 0.6634, 0.6559], ["O", 0.9088, 0.5022, 0.7785], ["Hf", 0.3392, 0.4953, 0.9322], ["O", 0.4847, 0.0218, 0.8477], ["O", 0.7648, 0.8589, 0.7094], ["O", 0.18, 0.3603, 0.8976], ["O", 0.3706, 0.5662, 0.7783], ["Ca", 0.9714, 0.1623, 0.8696], ["Hf", 0.5832, 0.37, 0.9315], ["O", 0.9845, 0.504, 0.9652], ["Hf", 0.7029, 0.9606, 0.8034], ["O", 0.3672, 0.1771, 0.8447], ["Hf", 0.3243, 0.5002, 0.6858], ["O", 0.6662, 0.8257, 0.6568], ["O", 0.4684, 0.3723, 0.7992], ["O", 0.4916, 0.4833, 0.9614], ["O", 0.2709, 0.6099, 0.7145], ["O", 0.2321, 0.7605, 0.8543], ["O", 0.5801, 0.2449, 0.8973], ["Hf", 0.4627, 0.8578, 0.9319], ["O", 0.5382, 0.904, 0.7158], ["Hf", 0.7762, 0.4871, 0.7461], ["Hf", 0.0876, 0.1323, 0.6932], ["O", 0.5147, 0.0118, 0.6574], ["O", 0.6348, 0.8306, 0.9612], ["O", 0.1496, 0.8146, 0.6557]]}, "definitions": "The barrier for holes is the channel's valence edge less the insulator's, and that for electrons is the insulator's conduction edge less the channel's. By our own rule, the glass's valence edge passes over one filled level for every 20 anions, which in oxides usually puts it 0.2 to 0.7 eV under the highest, and with nitrogen can put it further. Its conduction edge passes over up to as many empty levels that are spread over fewer than ten atoms.", "run_times": ["r²SCAN and HSE06 on the channel's crystal (8 atoms): 8 s on 16 vCPUs (Intel Xeon).", "melt, quench and vibrations of the glass with PET-MAD, 6 runs (100 atoms): 1,491 to 6,026 s each on 4 vCPUs (AMD EPYC).", "r²SCAN relaxation of the glass in the DFT code, 6 runs (100 atoms): 121 to 696 s each on 16 vCPUs (AMD EPYC).", "levels of the glass in the DFT code, once with HSE06 and twice with dielectric-dependent PBE0, 6 runs (100 atoms): 595 to 1,280 s each on 16 vCPUs (AMD EPYC, Intel Xeon).", "melt and quench of the insulator on the channel with PET-MAD, 10 runs (277 atoms): 657 to 1,411 s each on 16 vCPUs (AMD EPYC, Intel Xeon).", "r²SCAN relaxation of the stack in the DFT code, 10 runs (373 atoms): 231 to 548 s each on 16 vCPUs (AMD EPYC, Intel Xeon)."]}